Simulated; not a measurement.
{"formula": "Y3Au2In9", "space_group": "Immm", "property": "Mössbauer parameters", "of": {"nucleus": "197Au"}, "method": {"name": "r²SCAN", "program": "dft", "known_error": "Those of linear gold(I) were 11 to 38% too small, and those of square-planar gold(III) up to 1.9 mm/s off, most of all where the measured one is near zero."}, "notes": ["Spin–orbit coupling is left out, which can move the gradients at and beside Au and In. In our tests it moved some heavy elements' by next to nothing, and Bi's in Bi₂Se₃ by over half.", "Where the asymmetry is near 1, the signs and Vzz's axis say little.", "The line was fitted to shifts from −1.47 to +2.45 mm/s, so one outside that range may be further off."], "structure": {"cell": {"a": 4.521, "b": 11.507, "c": 12.956}, "sites": [["Y", "2a", 0, 0, 0], ["Y", "4i", 0, 0, 0.3193], ["Au", "4h", 0, 0.1883, 0.5], ["In", "2d", 0.5, 0, 0.5], ["In", "8l", 0, 0.284, 0.1367], ["In", "8l", 0, 0.3771, 0.3488]], "relaxed_in": "r²SCAN", "starting_structure": "a guess, made by putting other elements into a known structure and scaling its cell"}, "values": {"sites": {"Au": {"isomer_shift_mm_per_s": null, "quadrupole_splitting_mm_per_s": 0.59, "Vzz_1e21_V_per_m2": 4.97, "asymmetry": 0.86, "Vzz_axis": "along b"}}}, "ground_state": {"method": "r²SCAN", "program": "dft", "energy_above_hull_meV_per_atom": 100, "magnetic_order": "none"}, "notes_on_the_results": {"notes": ["The parameters are for atoms at rest. Velocities are for the γ ray of 77.3 keV. The splitting has the sign of eQVzz, for the ground level's tabulated quadrupole moment Q of +547 mb (Stone, IAEA, INDC(NDS)-0833, 2021).", "At Au the isomer shift comes out as +3.26 mm/s.", "By Löwdin's projections in the DFT code, Au's d orbitals hold 9.61 electrons, and dxy + dx²−y² − (dxz + dyz)/2 − dz² is −0.02, with z along the axis of Vzz. These counts move charge from anions to cations, so they compare only between sites with like neighbours, and to about 0.03 electron. A positive imbalance makes Vzz more positive, but uneven p orbitals, which aren't counted, often outweigh it.", "The isomer shift is against a source in Pt, from the density at the nucleus by a straight line that is fitted to the measured shifts of 12 sites. It misses those by nearly a fifth of their range, so the shift isn't given as a value."]}, "run_times": {"this_property": ["r²SCAN single point with electric field gradients (14 atoms, 576 k-points): 2.3 min on 4 vCPUs (Intel Xeon).", "r²SCAN single point with electric field gradients on a coarser k-mesh as a check (14 atoms, 288 k-points): 1.8 min on 4 vCPUs (Intel Xeon).", "r²SCAN single point (14 atoms, 288 k-points): 11 s on 16 vCPUs (AMD EPYC).", "Together these used 19 vCPU-minutes."]}}